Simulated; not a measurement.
{"formula": "K3La2CeS6", "space_group": "C2/m", "property": "magnetic ground state among collinear orders", "method": {"name": "r²SCAN+rVV10", "program": "dft", "known_error": "On compounds of Ce, Yb and the actinides in our tests, it told rightly whether a magnet has a net moment or is an antiferromagnet in 29 of 41, and gave moments to 30 of 43 that have no magnetic order. Its competing phases and elements may have used any of our builds. Put on one zero, their energies agreed within 0.13 meV per atom in nine of ten, but about one magnetic run in fifty ended in another state."}, "notes": ["The moments are spins alone, and a site's is that within a sphere whose radius is about 0.4 of its atom's shortest bond.", "r²SCAN leaves the 4f electron of trivalent Ce at the Fermi level, which can make an insulator a metal. A partly filled 4f shell has several states in r²SCAN, and a calculation can end in one that is up to 0.1 eV per atom above the lowest.", "The moment on Ce is the spin alone, without the orbital moment, which opposes the spin and is usually larger."], "caution": "Some of these results are doubtful; see the notes after them.", "values": {"magnetic_order": "ferromagnetic", "kind_of_order_is_decided_in_this_method": false, "net_moment_μB_per_formula_unit": 1.0, "magnetisation_T": 0.034, "site_moments_μB": {"Ce": 0.99}, "list_of_orders": [{"order": "parallel spins", "energy_meV_per_magnetic_atom": 0}, {"order": "spins opposed in none of the Ce–Ce pairs at 7.37 Å and all at 7.66 Å", "energy_meV_per_magnetic_atom": 0.0}, {"order": "spins opposed in 2/3 of the Ce–Ce pairs at 7.37 Å and none at 7.66 Å", "energy_meV_per_magnetic_atom": 0.2}, {"order": "spins opposed in 2/3 of the Ce–Ce pairs at 7.37 Å and all at 7.66 Å", "energy_meV_per_magnetic_atom": 0.2}]}, "structure": {"cell": {"a": 7.369, "b": 12.765, "c": 7.659, "beta": 108.71}, "sites": [["K", "2a", 0, 0, 0], ["K", "4g", 0, 0.3334, 0], ["La", "4h", 0, 0.1667, 0.5], ["Ce", "2d", 0, 0.5, 0.5], ["S", "4i", 0.24, 0, 0.7113], ["S", "8j", 0.2357, 0.3347, 0.7115]], "relaxed_in": "r²SCAN+rVV10", "starting_structure": "a calculated one from the Alexandria database"}, "ground_state": {"method": "r²SCAN+rVV10", "program": "dft", "energy_above_hull_meV_per_atom": 0}, "notes_on_the_results": {"notes": ["By their coarse meshes of k-points, the list's energies can be several meV off.", "The magnetic order is undecided, since the lowest states are too close to rank with confidence. One of them has opposed spins and no net moment, and the values are for another. The spins lie 7.4 Å or more apart and hardly couple, so they would be paramagnetic at all but the lowest temperatures.", "This is the lowest state found from seven collinear starts. The list's distances and energies, per Ce, are from rougher runs with fewer k-points, on the structure relaxed from parallel spins. With the full k-points, and relaxed only where that promised a gain, the best other state lies within 0.1 meV per Ce of it. The list leaves out the state without moments, which lies at +658.", "Beside the open 4f shell of trivalent Ce, the gap in r²SCAN+rVV10 usually opens at the 4f levels, and one of this size was typically a third of HSE06's in our tests."]}}